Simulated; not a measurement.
{"formula": "Nd3CuGeSe7", "space_group": "P6_3", "property": "effective masses", "method": {"name": "r²SCAN+rVV10 without spin–orbit coupling or phonons, as the bare bands' conductivity masses, averaged over each edge's carriers at 300 K", "program": "Our DFT code and BoltzTraP2 26.3.1", "known_error": "We have no test with 4f electrons in the core, and in our tests against HSE06 with spin–orbit coupling, r²SCAN's mean masses were 8% off for the electrons of 12 semiconductors and 13% off for the holes of nine, which were mostly too light."}, "notes": ["A carrier's mass is the harmonic mean over directions.", "The distance to the next band is the least at one k-point, among the states within 0.1 eV of the edge.", "Real 4f levels, which are left out, can lie within the gap, and then take the place of a band edge.", "Coordinates of k are in the reciprocal axes of the conventional cell.", "The remaining notes are on the crystal's structure and ground state.", "Nd is calculated as trivalent, with its 4f electrons held in the core, so their moment and levels are left out. Its PAW file is pslibrary's, regenerated with an added f projector that was set by agreement with VASP.", "r²SCAN+rVV10 puts Cu's and Ag's filled d levels too high, so such a compound's gap is typically 0.6 to 1.1 eV too narrow, and can close."], "structure": {"cell": {"a": 10.55, "c": 6.097}, "sites": [["Nd", "6c", 0.1315, 0.3561, 0], ["Cu", "2a", 0, 0, 0.0321], ["Ge", "2b", "1/3", "2/3", 0.4157], ["Se", "2b", "1/3", "2/3", 0.7964], ["Se", "6c", 0.0952, 0.256, 0.5203], ["Se", "6c", 0.0982, 0.5787, 0.2596]], "relaxed_in": "r²SCAN+rVV10", "starting_structure": "a calculated one from the Materials Project"}, "values": {"electron_mass_mₑ": 0.65, "electron_masses_by_direction_mₑ": {"in the ab plane": 0.85, "along c": 0.44}, "electron_density_of_states_mass_mₑ": 1.0, "effective_density_of_conduction_states_at_300_K_per_cm3": 2.6e+19, "conduction_bottom_at": "near k = (0, 0, 0.33)", "distance_to_the_next_conduction_band_eV": 0.39, "hole_mass_mₑ": 1.0, "hole_masses_by_direction_mₑ": {"in the ab plane": 0.76, "along c": 4.0}, "hole_density_of_states_mass_mₑ": 1.9, "effective_density_of_valence_states_at_300_K_per_cm3": 6.4e+19, "valence_top_at": "near k = (0, 0, 0.19)", "distance_to_the_next_valence_band_eV": 0.0}, "ground_state": {"method": "r²SCAN+rVV10", "program": "our DFT code", "energy_above_hull_meV_per_atom": 0, "magnetic_order_without_4f_moments": "none"}, "run_times": {"this_property": ["Our DFT code, r²SCAN+rVV10 single point with band energies, 6 runs (24 atoms, 36 k-points): from 14 s (bands at 16 k-points) to 4.0 min (bands at 320 k-points) on 16 vCPUs (AMD EPYC), summing to 13 min.", "Our DFT code, r²SCAN+rVV10 single point with band energies (24 atoms, 36 k-points, bands at 2 k-points): 41 s on 4 vCPUs (AMD EPYC).", "BoltzTraP2, band interpolation and Boltzmann transport (24 atoms, 7 bands, 471 irreducible k-points): 10 s on 4 vCPUs (AMD EPYC).", "Together these used 3.6 vCPU-hours."]}}